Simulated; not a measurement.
{"formula": "OsS2", "space_group": "Pa-3", "property": "Mössbauer parameters", "of": {"nucleus": "189Os"}, "method": {"name": "r²SCAN", "program": "dft", "known_error": "These runs use's own PAW data, which differ from the ground state's."}, "notes": ["The parameters are for atoms at rest. Velocities are for the γ ray of 36.2 keV. The coupling is eQVzz, for the ground level's tabulated quadrupole moment Q of +860 mb (Stone, IAEA, INDC(NDS)-0833, 2021).", "The isomer shift is against a source of ¹⁸⁹Ir, from the density at the nucleus by a straight line that is fitted to the measured shifts of 5 sites. So few sites, none of them in an alloy, make the known error itself unsure, and three of them are complex ions, which we calculated in salts of our own choice. We haven't compared this nucleus's calculated couplings with measured ones.", "Spin–orbit coupling is left out, which can move the gradients at and beside Os. In our tests it moved some heavy elements' by next to nothing, and Bi's in Bi₂Se₃ by over half.", "The remaining notes are on the crystal's structure and ground state.", "The ground state's two gaps alone don't show whether spin–orbit coupling has inverted the bands."], "caution": "The crystal's structure or ground state is in some doubt; see the notes after the results.", "values": {"sites": {"Os": {"isomer_shift_mm_per_s": 0.87, "quadrupole_coupling_mm_per_s": -5.57, "Vzz_1e21_V_per_m2": -7.82, "asymmetry": 0, "Vzz_axis": "along ⟨111⟩"}}}, "structure": {"cell": {"a": 5.639}, "sites": [["Os", "4a", 0, 0, 0], ["S", "8c", 0.385, 0.385, 0.385]], "relaxed_in": "r²SCAN", "starting_structure": "a measured one from the Crystallography Open Database"}, "ground_state": {"method": "r²SCAN", "program": "dft", "energy_above_hull_meV_per_atom": 0, "magnetic_order": "none"}, "notes_on_the_results": {"notes": ["By Löwdin's projections in the DFT code, Os's d orbitals hold 7.13 electrons, and dxy + dx²−y² − (dxz + dyz)/2 − dz² is −0.23, with z along the axis of Vzz. These counts move charge from anions to cations, so they compare only between sites with like neighbours, and to about 0.03 electron. A positive imbalance makes Vzz more positive, but uneven p orbitals, which aren't counted, often outweigh it.", "The remaining notes are on the crystal's structure and ground state.", "Learned potentials relaxed some other structures of this formula and put them higher, and DFT didn't calculate them, so one may still be lower.", "In r²SCAN, a gap as narrow as this crystal's is often half the real one, or less."]}, "run_times": {"this_property": ["r²SCAN single point with electric field gradients (12 atoms, 250 k-points): 15 s on 4 vCPUs (Intel Xeon).", "r²SCAN single point (12 atoms, 250 k-points): 7 s on 4 vCPUs (AMD EPYC).", "Together these used 88 vCPU-seconds."]}}